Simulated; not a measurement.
{"material": "amorphous Sb₅S₇₃Te₂₂", "nominal_atomic_percent": {"S": 73.0, "Sb": 5.0, "Te": 22.0}, "how_its_cells_were_made": "A learned potential (a NEP) cooled 6 melts of about 100 atoms (starting temperature 1200 K) at 0.7 K/ps, under 0.3 GPa, and another, PET-MAD, annealed them. VASP, in r²SCAN+rVV10 without spin, then relaxed each glass's atoms and volume at 0 K. The melts were cooled under a load, which was chosen to bring six trial glasses near their measured densities. So fast a quench leaves more disorder than a real glass has, and the composition may really crystallise or unmix.", "cell": "Number 4 of 6. One cell's values scatter about the glass's.", "atoms_in_the_cell": {"S": 74, "Sb": 6, "Te": 22}, "structure": {"method": "A learned potential's quench, last relaxed in r²SCAN+rVV10 by our DFT code.", "cubic_cell_side_angstrom": 14.322, "positions_angstrom": {"S": [[3.29, 2.2, 9.89], [3.82, 6.95, 13.69], [3.37, 13.2, 0.7], [2.55, 10.49, 10.24], [0.18, 1.89, 1.67], [12.38, 4.93, 6.13], [8.18, 11.97, 3.11], [6.97, 12.5, 9.14], [7.61, 13.5, 12.84], [9.98, 7.45, 12.33], [2.34, 13.43, 2.41], [5.0, 7.84, 7.35], [9.62, 13.27, 6.94], [11.98, 12.9, 2.37], [5.97, 8.86, 8.83], [0.15, 10.23, 4.76], [8.08, 10.37, 11.76], [4.18, 10.69, 2.63], [1.5, 0.65, 13.19], [10.36, 5.18, 5.78], [5.82, 10.32, 14.04], [4.42, 14.13, 7.22], [4.85, 1.15, 2.37], [1.14, 1.84, 6.68], [12.46, 1.85, 1.41], [3.51, 12.19, 3.7], [13.23, 10.25, 9.06], [13.17, 7.31, 11.88], [4.8, 5.27, 2.06], [9.66, 10.68, 13.06], [0.43, 3.27, 7.96], [10.55, 10.3, 4.71], [6.43, 8.49, 3.76], [8.01, 14.06, 5.98], [11.32, 10.3, 6.57], [1.26, 2.39, 14.32], [6.8, 9.09, 12.71], [9.2, 0.9, 1.72], [8.34, 4.59, 3.15], [12.01, 7.26, 8.3], [5.67, 14.06, 3.4], [2.76, 5.24, 10.23], [12.32, 7.44, 2.6], [7.06, 5.91, 9.61], [8.74, 3.05, 10.38], [2.11, 0.46, 10.03], [13.0, 10.31, 14.17], [0.03, 10.29, 2.77], [0.7, 6.12, 0.35], [10.23, 12.0, 9.82], [6.03, 11.11, 5.89], [1.54, 8.9, 7.39], [7.78, 7.39, 4.81], [7.22, 4.85, 7.91], [11.79, 7.23, 13.36], [1.06, 12.59, 7.23], [11.81, 1.55, 6.84], [1.37, 11.49, 11.6], [0.6, 0.96, 11.31], [7.75, 7.82, 9.11], [6.77, 12.85, 2.01], [6.27, 2.35, 5.59], [1.92, 7.66, 13.97], [7.28, 5.38, 4.7], [5.13, 1.78, 10.59], [13.25, 4.0, 4.55], [11.06, 8.12, 6.73], [4.86, 7.14, 1.15], [3.1, 6.2, 5.33], [4.23, 2.68, 5.67], [1.55, 4.71, 11.81], [4.63, 11.47, 12.84], [3.39, 7.19, 10.41], [7.34, 1.23, 13.22]], "Sb": [[1.3, 8.4, 9.81], [4.54, 9.16, 5.28], [6.65, 0.94, 7.64], [9.7, 13.14, 14.07], [13.53, 1.59, 5.15], [8.95, 11.08, 7.91]], "Te": [[0.27, 6.78, 2.64], [8.53, 5.84, 13.59], [11.39, 0.39, 12.28], [14.02, 12.5, 14.2], [11.67, 10.46, 10.99], [14.11, 12.67, 5.19], [12.0, 9.95, 2.18], [13.78, 12.62, 9.01], [9.62, 3.92, 7.94], [11.8, 4.17, 1.08], [10.49, 5.98, 9.77], [5.04, 11.92, 7.9], [13.58, 5.01, 11.01], [5.02, 1.6, 13.1], [12.86, 2.1, 8.99], [10.16, 3.68, 13.18], [0.94, 6.91, 6.22], [9.8, 0.89, 10.1], [3.82, 4.6, 7.03], [10.07, 13.87, 3.38], [2.31, 11.17, 13.9], [6.67, 3.95, 1.39]]}}, "density": {"method": "The volume that VASP's r²SCAN+rVV10 gave after the learned potential's quench.", "known_error": "It was about 4% under the measured density in 32 chalcogenide glasses and films.", "g_per_cm3": 3.34}, "thermal_conductivity": {"method": "Calculated by the harmonic theory of Allen and Feldman, in r²SCAN+rVV10 without spin, by our plane-wave PAW DFT code. That relaxed the cell's atoms again at its volume, to 0.003 eV/Å, and found its force constants by perturbation theory, at 300 eV and Γ. They were interpolated to 4×4×4 wavevectors, with the long-ranged forces of the Born charges. A mode's diffusivity sums its couplings to the others by the heat flux, and we gave that sum's delta function a Gaussian's standard deviation of 0.47 meV, which is four spacings of the lower half of the modes. The modes have Bose–Einstein statistics, and the structure is frozen at every temperature. Anharmonicity, the long free paths of sound waves, any electrons' heat and a film's interfaces are left out.", "known_error": "It usually reads low, and it failed its check on changes. For about 35 chalcogenide glasses and films at room temperature, it gave a median of about 0.75 of the measured value, and 0.6 to 1.15 for eight in ten. Most bulk selenides read about 0.7, as did Ge₂Sb₂Te₅, the best-measured film, while one laboratory's films and two Te-rich glasses mostly read high. It followed the changes among bulk Ge–Ga–Se glasses, but among like tellurides it did worse than assuming none. Other temperatures are unchecked, and many such glasses soften or crystallise below 600 K.", "cautions": ["Some of these results are doubtful; see the notes after them."], "at_300_k_w_per_m_k": 0.146, "along_x_y_and_z_at_300_k_w_per_m_k": [0.132, 0.163, 0.143], "by_temperature_w_per_m_k": {"100 K": 0.131, "150 K": 0.139, "200 K": 0.143, "250 K": 0.145, "300 K": 0.146, "400 K": 0.147, "500 K": 0.148, "600 K": 0.148}, "notes_on_the_results": {"cautions": ["In this cell, some interpolated modes away from Γ are imaginary, and are left out."]}}, "dielectric_response": {"method": "Perturbation theory in r²SCAN+rVV10 by our DFT code, on one shifted k-point, with the ions' part from the harmonic modes at Γ. One soft mode can dominate that part in a cell.", "known_error": "These weren't checked against measurements, and defect levels in a quenched cell's gap can inflate them. In 99 chalcogenide cells the electronic constant was a median 6% above that of a method in VASP, and the static one 9%. In this cell, the program warned that the k-points may be too few for this response.", "electronic_dielectric_constant": 8.08, "static_dielectric_constant": 13.0, "mean_born_charges_e": {"S": -0.54, "Sb": 2.66, "Te": 1.08}}, "run_times": ["r²SCAN+rVV10 relaxation, perturbation theory with a field and Allen–Feldman sums in our DFT code (102 atoms): 803 s on 16 vCPUs (AMD EPYC)."]}